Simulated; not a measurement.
{"formula": "La3Ta2N5Se2", "space_group": "I4/mmm", "property": "band gap", "method": {"name": "HSE06, without phonons or spin–orbit coupling, but for the values that name the coupling", "program": "dft"}, "notes": ["The change that spin–orbit coupling makes to the gap is from HSE06 made self-consistent with it.", "In our tests on 16 gaps under 4 eV, HSE06 with the coupling was 0.2 eV narrower than measured on average, and it can be 1 eV narrower in an ionic crystal."], "values": {"band_gap_eV": 0.89, "gap_type": "direct", "valence_top_at": "Γ", "conduction_bottom_at": "Γ", "least_direct_gap_eV": 0.89, "band_gap_with_spin_orbit_eV": 0.71, "least_direct_gap_with_spin_orbit_eV": 0.71}, "structure": {"cell": {"a": 4.118, "c": 23.997}, "sites": [["La", "2a", 0, 0, 0], ["La", "4e", 0, 0, 0.1604], ["Ta", "4e", 0, 0, 0.4189], ["N", "2b", 0, 0, 0.5], ["N", "8g", 0, 0.5, 0.0886], ["Se", "4e", 0, 0, 0.2983]], "relaxed_in": "r²SCAN", "starting_structure": "a calculated one from the Alexandria database"}, "ground_state": {"method": "r²SCAN", "program": "dft", "energy_above_hull_meV_per_atom": 0, "band_gap_eV": 0.48, "band_gap_with_spin_orbit_eV": 0.33, "magnetic_order": "none"}, "notes_on_the_results": {"on_the_method": {"known_error": "In our tests on 27 semiconductors to which it gave under 1 eV, HSE06 missed the measured gap by 0.2 eV on average."}}, "run_times": {"this_property": ["HSE06 single point with band energies (12 atoms, 147 k-points, bands at 4 k-points): 65 s on 16 vCPUs (AMD EPYC).", "HSE06 single point (12 atoms, 147 k-points): 73 s on 16 vCPUs (AMD EPYC).", "HSE06 single point (12 atoms, 25 k-points): 12 s on 16 vCPUs (AMD EPYC).", "HSE06+SOC single point (12 atoms, 25 k-points): 48 s on 16 vCPUs (AMD EPYC).", "Together these used 53 vCPU-minutes."]}}